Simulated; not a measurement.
{"formula": "ZnGeP2", "space_group": "I-42d", "property": "the optical frequencies, with the atoms that move in each", "method": {"name": "lattice dynamics at Γ, starting from the crystal as relaxed in vdW-DF3-opt2", "program": "VASP 6.6.1", "run_in": "vdW-DF3-opt2", "as_run": ["VASP calculated the vibrations at Γ from displacements in vdW-DF3-opt2, for the relaxed crystal."], "in_general": "The harmonic frequencies at the zone centre of the primitive cell are calculated in the ground state's own method and magnetic order, for a metal or an insulator. They leave out the longitudinal shift, anharmonicity and the rest of the zone, so they can't show that a crystal is stable. Against 15 or more crystals' measurements, r²SCAN's and HSE06's highest frequency was typically 2 or 3% off, more if soft. Our DFT code gives the force constants, or VASP the forces on displaced atoms, from which our own scripts take them. The scripts impose the crystal's symmetry and the acoustic sum rule, and find the modes."}, "notes": ["VASP calculated the vibrations at Γ from displacements in vdW-DF3-opt2, for the relaxed crystal."], "values": {"lowest_optical_vibration_at_Γ_in_cm⁻¹": 91, "highest_vibration_at_Γ_without_the_longitudinal_shift_in_cm⁻¹": 380}, "structure": {"cell": {"a": 5.464, "c": 10.772}, "sites": [["Zn", "4a", 0, 0, 0], ["Ge", "4b", 0, 0, 0.5], ["P", "8d", 0.2525, 0.25, 0.125]], "relaxed_in": "vdW-DF3-opt2", "starting_structure": "a measured one from the Crystallography Open Database"}, "notes_on_the_results": {"notes": ["Optical vibrations at Γ in cm⁻¹, each with the element that has the largest share of its kinetic energy: 91 (×2, 60% Zn), 115 (48% Zn), 118 (63% Zn), 135 (×2, 52% Ge), 198 (×2, 54% Zn), 237 (65% Ge), 311 (100% P), 314 (100% P), 323 (×2, 80% P), 334 (74% P), 348 (100% P), 353 (×2, 73% P), 363 (×2, 73% P), 372 (85% P), 380 (82% P). In a polar crystal these are the transverse frequencies.", "Each element's frequency in cm⁻¹, if one of its atoms moved in every primitive cell, all in step, with the other atoms held, as a root mean square over sites and directions: Zn 173, Ge 215 and P 315. The root mean square of all the frequencies at Γ, with the three acoustic ones as zero, is 262 cm⁻¹."]}, "run_times": {"this_calculation": ["VASP, vdW-DF3-opt2 forces in one displaced cell for Γ phonons, 7 runs (8 atoms, 147 k-points): 72 s to 2.5 min each on 16 vCPUs, summing to 12 min."]}}